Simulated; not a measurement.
{"formula": "MnP2O6", "space_group": "C2/c", "property": "Bader charges", "method": {"name": "r²SCAN+U (U = 1.7 eV on Mn), with Bader's analysis of the density", "program": "our DFT code", "known_error": "In our tests on over 100 crystals, our DFT code's and VASP's mean charges of an element differed by 0.01 e in the median, and by about 0.3 e at most, in perchlorates, where our DFT code's match a calculation with all the electrons."}, "notes": ["Sites are numbered by element in the order of the structure's list, and are given only where an element's atoms differ by 0.05 e or more.", "A Bader charge is not an oxidation state: in a salt it's usually smaller, and in an alloy it also counts how the atoms share the space.", "Our own script averages the atoms' charges, and gives any maximum of the density on a bond between two like atoms of a non-metal or metalloid to those atoms.", "The remaining notes are on the crystal's structure and ground state.", "In our tests on oxides of divalent Mn or Ni, the gap in r²SCAN with a U was mostly too narrow, by up to 1.8 eV.", "r²SCAN+U can choose the wrong magnetic order, or give one to a crystal that really has none."], "caution": "The crystal's structure or ground state is in some doubt; see the notes after the results.", "values": {"mean_charges_e": {"Mn": 1.65, "P": 3.88, "O": -1.57}, "charges_of_unlike_sites_e": {"O1": -1.54, "O2": -1.56, "O3": -1.61, "O4": -1.6, "O5": -1.56, "O6": -1.54}, "mean_basin_volumes_Å3": {"Mn": 9.9, "P": 2.9, "O": 16.2}}, "structure": {"cell": {"a": 12.113, "b": 8.47, "c": 10.245, "beta": 119.44}, "sites": [["Mn", "4c", 0.25, 0.25, 0], ["Mn", "4e", 0, 0.5442, 0.25], ["P", "8f", 0.0091, 0.2335, 0.4782], ["P", "8f", 0.1938, 0.0069, 0.6943], ["O", "8f", 0.0343, 0.372, 0.4104], ["O", "8f", 0.0455, 0.257, 0.9189], ["O", "8f", 0.0792, 0.1128, 0.1525], ["O", "8f", 0.1378, 0.1354, 0.563], ["O", "8f", 0.2045, 0.423, 0.8229], ["O", "8f", 0.2282, 0.0775, 0.8406]], "relaxed_in": "r²SCAN+U (U = 1.7 eV on Mn)", "starting_structure": "a measured one from the Crystallography Open Database"}, "ground_state": {"method": "r²SCAN+U", "program": "our DFT code", "energy_above_hull_meV_per_atom": 0, "magnetic_order": "ferrimagnetic", "kind_of_order_is_decided_in_this_method": false}, "notes_on_the_results": {"notes": ["The remaining notes are on the crystal's structure and ground state.", "The magnetic order is undecided, since the lowest states are too close to rank with confidence.", "The gap depends on the order: in r²SCAN+U and on the same k-points, another state, with opposed spins and no net moment, has a gap that is 0.14 eV wider."]}, "run_times": {"this_property": ["Our DFT code, r²SCAN+U single point with Bader charges (36 atoms, 100 k-points, spin-polarised): 95 s on 16 vCPUs (AMD EPYC)."]}}